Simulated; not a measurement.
{"formula": "Mn2Fe3Ga3", "space_group": "Pmmm", "property": "electric field gradients and quadrupole couplings", "method": {"name": "r²SCAN", "program": "dft", "known_error": "In our tests on 74 crystals, none a known magnet or with a U, 83 quadrupole couplings lay typically 10% from the measured ones, but small ones can be far off, and in four salts with nearly degenerate d orbitals Fe's Mössbauer splittings were mostly 1.6 to 3 times too large."}, "notes": ["The gradients are for atoms at rest. Vzz is the tensor's principal value of largest size. A coupling is the size of eQVzz/h, for the isotope's tabulated quadrupole moment Q (Stone, IAEA, INDC(NDS)-0833, 2021). A site's number counts its element's sites in the structure's order.", "At Mn, Fe1, Fe2 and Fe3, a coarser mesh of k-points may change the gradient by up to a quarter, or by 0.04 × 10²¹ V/m² where it is small.", "The gradients are those of the magnetic state, whose order, uneven filling of the orbitals or slight distortion can give a site a gradient or an asymmetry that the structure's symmetry forbids. Where it makes a site's atoms differ, the largest is given. An NQR line leaves out the hyperfine field of that order, which would split it.", "The remaining notes are on the crystal's structure and ground state.", "r²SCAN puts the magnetic metals Cr, Fe and Co too low in energy beside many of their compounds, so one that has been made can seem unstable, most of all where that element is among its competing phases.", "r²SCAN can give a metal moments that are too large, or that the real one lacks, and can choose the wrong order."], "caution": "Some of these results are doubtful; see the notes after them.", "structure": {"cell": {"a": 3.697, "b": 3.632, "c": 7.712}, "sites": [["Mn", "2q", 0, 0, 0.2509], ["Fe", "1b", 0.5, 0, 0], ["Fe", "1e", 0, 0.5, 0], ["Fe", "1g", 0, 0.5, 0.5], ["Ga", "1d", 0.5, 0, 0.5], ["Ga", "2t", 0.5, 0.5, 0.2375]], "relaxed_in": "r²SCAN", "starting_structure": "a calculated one from the Alexandria database"}, "values": {"sites": {"Mn": {"Vzz_1e21_V_per_m2": -3.4, "asymmetry": 0.79, "isotope": "55Mn", "quadrupole_coupling_size_MHz": 27.1, "highest_NQR_line_MHz": 7.42}, "Fe1": {"Vzz_1e21_V_per_m2": 4.54, "asymmetry": 0.91}, "Fe2": {"Vzz_1e21_V_per_m2": -5.65, "asymmetry": 0.19}, "Fe3": {"Vzz_1e21_V_per_m2": 5.71, "asymmetry": 0.34}, "Ga1": {"Vzz_1e21_V_per_m2": -7.18, "asymmetry": 0.2, "Vzz_axis": "along a", "isotope": "69Ga", "quadrupole_coupling_size_MHz": 29.7, "highest_NQR_line_MHz": 15.0}, "Ga2": {"Vzz_1e21_V_per_m2": -3.2, "asymmetry": 0.8, "Vzz_axis": "along a", "isotope": "69Ga", "quadrupole_coupling_size_MHz": 13.2, "highest_NQR_line_MHz": 7.28}}}, "ground_state": {"method": "r²SCAN", "program": "dft", "energy_above_hull_meV_per_atom": 47, "magnetic_order": "ferromagnetic"}, "notes_on_the_results": {"notes": ["By Löwdin's projections, Ga1's p orbital along the axis of Vzz holds 1.02 electrons, and the two across it 0.77 each on average; Ga2's p orbital along the axis of Vzz holds 0.98 electrons, and the two across it 0.87 each on average. These counts move charge from anions to cations, so they compare only between sites with like neighbours, and to about 0.03 electron. In our tests such counts followed large changes of a gradient, but not always those of about 10%.", "Where the asymmetry is near 1, Vzz's sign and axis say little."]}, "run_times": {"this_property": ["r²SCAN single point with electric field gradients, 2 runs (8 atoms, spin-polarised): 50 s (1,728 k-points) and 1.9 min (3,762 k-points) on 16 vCPUs (AMD EPYC).", "r²SCAN single point (8 atoms, 880 k-points, spin-polarised): 45 s on 16 vCPUs (Intel Xeon).", "Together these used 55 vCPU-minutes."]}}